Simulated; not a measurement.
{"formula": "Y6C3S2", "space_group": "C2/m", "property": "electric field gradients and quadrupole couplings", "method": {"name": "r²SCAN", "program": "dft", "known_error": "In our tests on 74 crystals, none a known magnet or with a U, 83 quadrupole couplings lay typically 10% from the measured ones, but small ones can be far off, and in four salts with nearly degenerate d orbitals Fe's Mössbauer splittings were mostly 1.6 to 3 times too large."}, "notes": ["The gradients are for atoms at rest. Vzz is the tensor's principal value of largest size. A coupling is the size of eQVzz/h, for the isotope's tabulated quadrupole moment Q (Stone, IAEA, INDC(NDS)-0833, 2021). A site's number counts its element's sites in the structure's order.", "The gradients are those of the magnetic state, whose order, uneven filling of the orbitals or slight distortion can give a site a gradient or an asymmetry that the structure's symmetry forbids. Where it makes a site's atoms differ, the largest is given. An NQR line leaves out the hyperfine field of that order, which would split it."], "caution": "Some of these results are doubtful; see the notes after them.", "values": {"sites": {"Y1": {"Vzz_1e21_V_per_m2": 5.68, "asymmetry": 0.17}, "Y2": {"Vzz_1e21_V_per_m2": 5.59, "asymmetry": 0.11}, "C1": {"Vzz_1e21_V_per_m2": 0.69, "asymmetry": 0.27}, "C2": {"Vzz_1e21_V_per_m2": 0.55, "asymmetry": 0.2}, "S": {"Vzz_1e21_V_per_m2": -0.48, "asymmetry": 0.16, "Vzz_axis": "at 49° to its shortest bond (to Y)", "isotope": "33S", "quadrupole_coupling_size_MHz": 0.798, "highest_NQR_line_MHz": 0.401}}}, "structure": {"cell": {"a": 6.389, "b": 11.059, "c": 6.7, "beta": 108.68}, "sites": [["Y", "4i", 0.2584, 0, 0.7946], ["Y", "8j", 0.2338, 0.1697, 0.2103], ["C", "2a", 0, 0, 0], ["C", "4g", 0, 0.3317, 0], ["S", "4h", 0, 0.1659, 0.5]], "relaxed_in": "r²SCAN", "starting_structure": "a calculated one from the Alexandria database"}, "ground_state": {"method": "r²SCAN", "program": "dft", "energy_above_hull_meV_per_atom": 0, "magnetic_order": "ferromagnetic", "kind_of_order_is_decided_in_this_method": false}, "notes_on_the_results": {"notes": ["By Löwdin's projections, S's p orbital along the axis of Vzz holds 1.58 electrons, and the two across it 1.60 each on average. These counts move charge from anions to cations, so they compare only between sites with like neighbours, and to about 0.03 electron. In our tests an imbalance of under 0.2 electron followed the gradient poorly.", "At Y1, Y2, C1 and C2, a coarser mesh of k-points may change the gradient by up to a quarter, or by 0.04 × 10²¹ V/m² where it is small.", "The remaining notes are on the crystal's structure and ground state.", "The magnetic order is undecided, since no order with opposed spins was tried. DFT often gives a metal weak moments that the real one lacks, so this one's may not be real."]}, "run_times": {"this_property": ["r²SCAN single point with electric field gradients, 2 runs (11 atoms, spin-polarised): 47 s (448 k-points) and 71 s (900 k-points) on 16 vCPUs (AMD EPYC).", "r²SCAN single point (11 atoms, 448 k-points, spin-polarised): 48 s on 16 vCPUs (AMD EPYC).", "Together these used 44 vCPU-minutes."]}}